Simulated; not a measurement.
{"formula": "K4CdV5O15Cl", "space_group": "P4", "property": "band gap under pressure", "method": {"name": "r²SCAN, from cells of slightly less and more volume with the shape and atoms relaxed, at 0 K", "program": "dft", "known_error": "In our tests of r²SCAN on nine mostly stiff crystals without moments, the gap's dE/d ln V was on average 1.0 eV from the measured one and its dE/dP 7 meV per GPa, though a soft crystal's error per GPa can be many times that."}, "notes": ["The remaining notes are on the crystal's structure and ground state.", "In our tests on thirteen oxides of pentavalent V, the gap in r²SCAN was from 13% narrower than the measured one to 30% wider, and more often wider."], "caution": "Some of these results are doubtful; see the notes after them.", "values": {"gap_slope_with_pressure_meV_per_GPa": null, "gap_slope_with_log_volume_eV": null, "least_direct_gap_slope_with_log_volume_eV": 1.24, "hydrostatic_bulk_modulus_GPa": 32.7}, "structure": {"cell": {"a": 9.086, "c": 5.341}, "sites": [["K", "4d", 0.1647, 0.3258, 0], ["Cd", "1a", 0, 0, 0.4142], ["V", "1b", 0.5, 0.5, 0.4506], ["V", "4d", 0.1441, 0.6158, 0.4774], ["O", "1b", 0.5, 0.5, 0.7472], ["O", "2c", 0, 0.5, 0.3564], ["O", "4d", 0.1239, 0.7879, 0.3736], ["O", "4d", 0.1435, 0.6124, 0.7836], ["O", "4d", 0.3074, 0.543, 0.3558], ["Cl", "1a", 0, 0, 0.899]], "relaxed_in": "r²SCAN", "starting_structure": "a measured one from the Crystallography Open Database"}, "ground_state": {"method": "r²SCAN", "program": "dft", "energy_above_hull_meV_per_atom": 0, "band_gap_eV": 2.42, "magnetic_order": "none"}, "notes_on_the_results": {"notes": ["With 2% less and more volume (steps of 0.02 in ln V), and the shape and atoms relaxed, the pressure changes by +0.69 and −0.62 GPa, which is a bulk modulus of 32.7 GPa. Each 1% of volume changes a by 0.12% and c by 0.76%.", "The r²SCAN gap changes by −38 meV when squeezed and by +1 meV when stretched. Those make no single slope. The squeezed side alone gives a dE/d ln V of 1.92 eV and the stretched side 0.06, and neither counts as a result.", "The least direct gap changes by −25 meV when squeezed and by +24 meV when stretched, so its dE/d ln V is 1.24 eV and its dE/dP is −37.7 meV per GPa."]}, "run_times": {"this_property": ["r²SCAN relaxation in a fixed cell, 5 runs (26 atoms, 80 k-points): from 22 s (2 steps) to 54 s (8 steps) on 16 vCPUs (AMD EPYC), summing to 2.9 min.", "r²SCAN single point with band energies, 3 runs (26 atoms, 24 k-points, bands at 36 k-points): 13 to 17 s each on 16 vCPUs (AMD EPYC), summing to 45 s.", "Together these used 58 vCPU-minutes."]}}